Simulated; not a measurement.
{"formula": "AgSnF5", "space_group": "C2/c", "property": "relaxed structure and formation energy", "method": {"name": "r²SCAN", "program": "dft", "known_error": "On oxides and halides in our tests, it missed measured formation enthalpies by 0.07 eV per atom and volumes by 1% on average. Its competing phases and elements may have used any of our builds. Put on one zero, their energies agreed within 0.13 meV per atom in nine of ten, but about one magnetic run in fifty ended in another state."}, "notes": ["The values with spin–orbit coupling rest on a further run, with no atom moved. All the others leave it out.", "The hull is built from a list of measured and predicted phases of these elements, in the same method. Most of those were relaxed by a learned potential and then loosely by DFT, which in a few left the potential's cell as it was.", "In our tests the cohesive energies of 22 transition metals missed by 0.4 eV per atom on average, and a compound carries its elements' errors in proportion.", "A label such as F1 counts that element's sites, in the structure's order.", "The formation energy is relative to fcc Ag, grey Sn and F₂ molecules.", "r²SCAN puts Cu's and Ag's filled d levels too high, so such a compound's gap is typically 1 to 2 eV too narrow, and can close."], "caution": "Some of these results are doubtful; see the notes after them.", "values": {"formation_energy_eV_per_atom": -2.263, "energy_above_hull_meV_per_atom": 2, "cohesive_energy_eV_per_atom": 3.77, "band_gap_eV": 1.84, "gap_is_direct": true, "least_direct_gap_eV": 1.84, "density_g_per_cm3": 4.62, "volume_Å3_per_atom": 16.5, "magnetic_order": "none", "formation_energy_with_spin_orbit_eV_per_atom": -2.258, "band_gap_with_spin_orbit_eV": 1.76, "least_direct_gap_with_spin_orbit_eV": 1.76, "dimensions_of_bonding": 3, "is_polar": false, "nearest_neighbours_Å": {"Sn–F": 1.94, "Ag–F": 2.34}, "neighbours": {"Ag": "6 F (2 at 2.34, 2 at 2.48 and 2 at 2.60 Å) [1 more F at 3.06 Å]", "Sn": "6 F (2 at 1.94, 2 at 1.95 and 2 at 2.05 Å) [SnF₆ octahedron]", "F1": "2 Sn at 2.05 Å (168° apart)", "F2": "1 Sn at 1.95 Å and 2 Ag at 2.48 and 2.60 Å", "F3": "1 Sn at 1.94 Å and 1 Ag at 2.34 Å (Sn–F–Ag 160°)"}, "shortest_distances_of_other_pairs_Å": {"Ag–Sn": 3.85}, "lowest_mixture_of_other_formulas": [{"formula": "Ag2SnF6", "space_group": "C2/m", "share_of_atoms": 0.643, "formation_energy_eV_per_atom": -2.068, "structure_is_from": "our own calculations"}, {"formula": "SnF4", "space_group": "I4/mmm", "share_of_atoms": 0.357, "formation_energy_eV_per_atom": -2.623, "structure_is_from": "the Materials Project"}], "energy_above_that_mixture_meV_per_atom": 2}, "structure": {"cell": {"a": 9.196, "b": 6.722, "c": 8.168, "beta": 113.82}, "sites": [["Ag", "4e", 0, 0.5148, 0.25], ["Sn", "4a", 0, 0, 0], ["F", "4e", 0, 0.9694, 0.25], ["F", "8f", 0.0455, 0.2842, 0.503], ["F", "8f", 0.2248, 0.0607, 0.1089]], "relaxed_in": "r²SCAN", "before_relaxation": {"source": "a calculated one from the Open Quantum Materials Database", "space_group": "C2/c", "cell": {"a": 8.551, "b": 6.099, "c": 8.153, "beta": 114.09}, "sites": [["Ag", "4e", 0, 0.4939, 0.25], ["Sn", "4a", 0, 0, 0], ["F", "4e", 0, 0.9534, 0.25], ["F", "8f", 0.1029, 0.2939, 0.5231], ["F", "8f", 0.2222, 0.1398, 0.1236]]}}, "notes_on_the_results": {"notes": ["DFT reaches this structure both by itself and after a learned potential has taken the relaxation's first steps. No distortion of lower symmetry was looked for, except any that an order of spins or orbitals brings, so the crystal may be unstable against one.", "The crystal's relaxation moved far from the starting structure.", "Through its 6 F, Ag shares edges with 2 Ag, and corners with 6 Sn. Through its 6 F, Sn shares corners with 6 Ag and 2 Sn (Sn–F–Sn 168°).", "Another structure of this formula, one from our own calculations in space group C2/m, lies 5 meV per atom below the crystal, which counts as a tie, and its volume is about 3% smaller.", "No moments survive from a start with parallel spins.", "The band gap is direct, at Γ."]}, "run_times": {"relaxation_and_ground_state": ["The learned potential PET-MAD, first guess at the structure, which DFT may not use (14 atoms): 13 s on 4 vCPUs (AMD EPYC).", "r²SCAN single point, 3 runs (14 atoms): from 8 s (30 k-points) to 15 s (48 k-points, spin-polarised) on 4 vCPUs (AMD EPYC), summing to 36 s.", "r²SCAN relaxation, 3 runs (14 atoms): from 9 s (48 k-points, 6 steps) to 14 s (180 k-points, 2 steps) on 16 vCPUs (AMD EPYC), summing to 33 s.", "r²SCAN relaxation, 2 runs (14 atoms): 13 s (30 k-points, 2 steps) and 23 s (45 k-points, 8 steps) on 4 vCPUs (AMD EPYC).", "r²SCAN single point with band energies (14 atoms, 48 k-points, bands at 100 k-points): 8 s on 16 vCPUs (AMD EPYC).", "r²SCAN single point with band energies (14 atoms, 48 k-points, bands at 5 k-points): 9 s on 4 vCPUs (AMD EPYC).", "r²SCAN+SOC single point with band energies (14 atoms, 30 k-points, bands at 10 k-points): 10 s on 16 vCPUs (AMD EPYC).", "Together these used 20 vCPU-minutes."]}}